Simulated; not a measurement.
{"formula": "TaPtCu", "space_group": "P-6m2", "property": "Bader charges", "method": {"name": "r²SCAN, with Bader's analysis of the density", "program": "our DFT code", "known_error": "In our tests on over 100 crystals, our DFT code's and VASP's mean charges of an element differed by 0.01 e in the median, and by about 0.3 e at most, in perchlorates, where our DFT code's match a calculation with all the electrons."}, "notes": ["A Bader charge is not an oxidation state: in a salt it's usually smaller, and in an alloy it also counts how the atoms share the space.", "Our own script averages the atoms' charges, and gives any maximum of the density on a bond between two like atoms of a non-metal or metalloid to those atoms.", "Electrons between the atoms, as in an electride, count as an atom's unless the density has a maximum there.", "The values leave out spin–orbit coupling."], "structure": {"cell": {"a": 4.338, "c": 2.72}, "sites": [["Ta", "1a", 0, 0, 0], ["Pt", "1d", "1/3", "2/3", 0.5], ["Cu", "1f", "2/3", "1/3", 0.5]], "relaxed_in": "r²SCAN", "starting_structure": "a calculated one from the Alexandria database"}, "values": {"mean_charges_e": {"Ta": 1.33, "Pt": -1.19, "Cu": -0.14}, "mean_basin_volumes_Å3": {"Ta": 13.4, "Pt": 18.8, "Cu": 12.1}}, "ground_state": {"method": "r²SCAN", "program": "our DFT code", "energy_above_hull_meV_per_atom": 50, "magnetic_order": "none"}, "run_times": {"this_property": ["Our DFT code, r²SCAN single point with Bader charges (3 atoms, 5,400 k-points): 28 s on 4 vCPUs (Intel Xeon)."]}}